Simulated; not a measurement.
{"material": "amorphous Zr₀.₇Lu₀.₃O₁.₈₅ on GaN", "family": "amorphous insulators on GaN and silicon carbide", "design": {"channel": "GaN", "host": "Zr", "guest": "Lu", "share": 0.3, "nitrogen": 0}, "what": "band alignment of amorphous Zr₀.₇Lu₀.₃O₁.₈₅ on GaN(0001)", "method": "The line-up is the mean of 10 stacks in r²SCAN, and the insulator's edges are the median of 6 vibrating cells in dielectric-dependent PBE0. All were quenched with the learned potential PET-MAD. The channel's edges are HSE06's, with spin–orbit coupling. The code is our DFT code, but for the channel's lattice and spin–orbit shift and the permittivity, which are VASP's. The interfaces are abrupt, with no interlayer. A stack has a gap if r²SCAN gives it over 0.3 eV at its one k-point. The others are averaged in, and the barriers are unsound if they are the majority. The optical permittivity is from r²SCAN in VASP.", "check_against_measurements": {"summary": "Barriers for holes were compared with 18 photoemission values from three groups, mostly of simple oxides on GaN. A change of insulator within one group's values was 0.63 eV off, against 1.03 eV for predicting no change, but among the metal oxides alone it was hardly better than predicting no change. Barriers for electrons failed the same check (1.6 eV off, no better than no change), and oxynitrides, the interface's own dipole and the other properties are unchecked.", "properties": {"barrier for holes": {"bar": "missed, with an error in a change of 0.63 eV, where 0.5 was allowed and predicting no change gives 1.03", "least_change_taken_as_resolved": "0.65 eV"}}, "failed": {"barrier for electrons": "an error in a change of 1.63 eV, against a bar of 0.50 and 1.60 for predicting no change"}}, "known_limit": "Against 12 measured cases on GaN and SiC, ten of this method's conduction edges were within about 0.8 eV, as often high as low. MgO's was about 3 eV too low, and that of an oxide of Al and Ti 1.5 eV too high. So a change in the barrier for electrons between insulators was no better than predicting none.", "caveats": ["By our own rule, a cell is partly crystallised if its cations' strongest Bragg peak is over half a perfect crystal's. Glassy ones have 0.15 to 0.4 of it, and some lie between.", "The hybrid's gaps of these glasses can miss those of real films by about 2 eV either way. Silica's is 9.9 eV against a measured 8.9 (Afanas'ev and Stesmans, 2000), and MgO's barriers on GaN are 2.3 eV for holes and 0.1 for electrons, against a measured 1.2 and 2.8 (Supardan and colleagues, 2019)."], "against_photoemission": "This very pair wasn't compared. In the check's ZrO₂ on GaN, the insulator's conduction edge over the channel's valence edge is 0.32 eV below one group's measured value, and the barrier for holes is 0.75 eV above one group's measured value. This design may miss by another amount.", "percent_of_stacks_with_a_gap": 100.0, "channel_gap_ev": 3.154, "values": {"electron_barrier_ev": 1.431, "hole_barrier_ev": 1.062, "insulator_gap_ev": 5.647, "density_g_cm3": 6.382, "optical_permittivity": 4.242}, "standard_errors_of_sampling": {"electron_barrier_ev": 0.088, "hole_barrier_ev": 0.091, "insulator_gap_ev": 0.094, "density_g_cm3": 0.068, "optical_permittivity": 0.053}, "partly_crystallised_but_counted_with_the_rest": {"stacks": "0 of 10", "cells_of_the_glass": "0 of 6"}, "definitions": "The barrier for holes is the channel's valence edge less the insulator's, and that for electrons is the insulator's conduction edge less the channel's. By our own rule, the glass's valence edge passes over one filled level for every 20 anions, which in oxides usually puts it 0.2 to 0.7 eV under the highest, and with nitrogen can put it further. Its conduction edge passes over up to as many empty levels that are spread over fewer than ten atoms.", "run_times": ["r²SCAN and HSE06 on the channel's crystal in our DFT code (4 atoms): 11 s on 16 vCPUs (Intel Xeon).", "melt, quench and vibrations of the glass with PET-MAD, 6 runs (97 atoms): 1,936 to 2,027 s each on 4 vCPUs (AMD EPYC).", "r²SCAN relaxation of the glass in our DFT code, 6 runs (97 atoms): 131 to 505 s each on 16 vCPUs (AMD EPYC, Intel Xeon).", "levels of the glass in our DFT code, once with HSE06 and twice with dielectric-dependent PBE0, 6 runs (97 atoms): 249 to 552 s each on 16 vCPUs (AMD EPYC, Intel Xeon).", "melt and quench of the insulator on the channel with PET-MAD, 10 runs (291 atoms): 719 to 1,577 s each on 16 vCPUs (AMD EPYC, Intel Xeon).", "r²SCAN relaxation of the stack in our DFT code, 10 runs (381 atoms): 461 to 874 s each on 16 vCPUs (AMD EPYC, Intel Xeon)."]}